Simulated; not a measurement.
{"material": "amorphous Sn₅₂In₃₈Zn₁₀ oxide", "nominal_atomic_percent": {"In": 14.02, "O": 63.1, "Sn": 19.19, "Zn": 3.69}, "how_its_cells_were_made": "The learned potential PET-MAD-S 1.6 cooled 6 melts of about 99 atoms (starting temperature 3400 to 3900 K) at 75 to 260 K/ps, with its pressure corrected to DFT's, to 45% of their starting temperature, and then to 300 K in a few ps. VASP, in r²SCAN+rVV10 without spin, then relaxed each glass's atoms and volume at 0 K. Springs kept the hot anions from pairing. So fast a quench leaves more disorder than a real glass has, and the composition may really crystallise or unmix.", "cell": "Number 3 of 6. One cell's values scatter about the glass's.", "atoms_in_the_cell": {"In": 14, "O": 63, "Sn": 19, "Zn": 4}, "structure": {"method": "A learned potential's quench, last relaxed in r²SCAN+rVV10 by our DFT code.", "cubic_cell_side_angstrom": 10.993, "positions_angstrom": {"In": [[8.91, 8.38, 0.84], [0.9, 0.48, 10.34], [5.85, 10.05, 10.12], [8.61, 0.73, 5.79], [6.6, 8.87, 3.79], [3.9, 2.88, 4.51], [8.86, 3.33, 8.47], [0.27, 9.02, 6.23], [9.55, 4.86, 0.69], [9.69, 0.95, 2.14], [4.54, 6.52, 4.81], [7.66, 6.93, 6.19], [1.33, 8.08, 9.93], [6.08, 1.72, 7.97]], "O": [[8.91, 5.49, 8.34], [7.12, 10.79, 8.24], [5.14, 6.42, 1.06], [4.72, 4.4, 5.7], [7.87, 9.58, 10.48], [5.32, 5.84, 9.48], [8.99, 6.09, 2.3], [7.04, 10.41, 5.39], [0.25, 4.36, 1.87], [8.36, 7.83, 4.43], [9.62, 10.17, 6.84], [2.15, 3.77, 0.05], [5.66, 10.6, 3.08], [10.8, 2.85, 7.8], [7.13, 8.1, 1.9], [4.67, 0.35, 6.98], [0.75, 9.82, 4.37], [9.74, 9.87, 2.26], [2.61, 6.27, 1.66], [0.3, 7.16, 3.38], [4.56, 8.08, 3.37], [2.72, 1.23, 0.75], [0.63, 1.42, 3.09], [2.02, 10.03, 9.51], [8.11, 6.48, 10.89], [5.98, 2.49, 4.52], [4.5, 3.02, 8.24], [2.5, 6.1, 4.69], [1.58, 10.79, 6.69], [7.45, 4.18, 1.25], [3.95, 6.67, 6.9], [10.65, 1.53, 5.63], [1.86, 2.03, 9.12], [2.64, 3.67, 2.98], [5.16, 1.87, 1.88], [6.19, 5.65, 3.74], [0.09, 8.3, 0.68], [3.26, 0.86, 3.84], [10.93, 1.68, 0.66], [10.09, 7.18, 6.17], [0.04, 4.73, 4.46], [2.08, 2.56, 5.62], [7.71, 1.34, 1.31], [0.5, 6.03, 9.77], [7.84, 2.31, 6.92], [7.16, 2.93, 9.53], [10.14, 8.29, 9.11], [4.64, 9.72, 0.77], [5.25, 1.15, 10.12], [1.26, 7.79, 7.62], [8.54, 1.34, 3.82], [6.59, 5.45, 7.33], [4.72, 3.73, 0.07], [0.82, 5.03, 7.25], [2.43, 9.5, 2.04], [3.23, 7.51, 10.58], [10.12, 0.31, 9.19], [7.56, 8.07, 8.03], [5.89, 8.07, 5.7], [10.16, 3.72, 10.12], [8.46, 5.08, 5.34], [2.92, 4.92, 9.01], [4.8, 9.2, 8.54]], "Sn": [[9.63, 6.27, 4.22], [3.6, 2.41, 10.05], [1.02, 4.06, 9.28], [4.61, 4.99, 7.71], [3.83, 7.98, 1.53], [6.91, 6.07, 1.92], [8.86, 9.78, 8.72], [6.44, 2.65, 0.36], [1.53, 5.43, 3.1], [7.19, 6.35, 9.11], [5.89, 9.7, 6.91], [6.67, 1.29, 3.13], [3.72, 5.53, 10.85], [10.56, 6.59, 8.06], [0.54, 8.97, 2.53], [1.43, 2.68, 1.68], [0.34, 3.48, 5.96], [1.46, 0.72, 4.8], [3.93, 0.14, 2.05]], "Zn": [[6.75, 4.19, 5.06], [3.18, 10.42, 7.98], [0.11, 0.84, 7.58], [2.13, 6.38, 6.57]]}}, "density": {"method": "The volume that VASP's r²SCAN+rVV10 gave after the learned potential's quench.", "known_error": "It was 4% from the measured density (root mean square) in 45 oxide glasses and dense films.", "g_per_cm3": 6.42}, "thermal_conductivity": {"method": "Calculated by the harmonic theory of Allen and Feldman, in r²SCAN+rVV10 without spin, by our plane-wave PAW DFT code. That relaxed the cell's atoms again at its volume, to 0.003 eV/Å, and found its force constants by perturbation theory, at 500 eV and Γ. They were interpolated to 4×4×4 wavevectors, with the long-ranged forces of the Born charges. A mode's diffusivity sums its couplings to the others by the heat flux, and we gave that sum's delta function a Gaussian's standard deviation of 1 meV, which is four spacings of the lower half of the modes. The modes have Bose–Einstein statistics, and the structure is frozen at every temperature. Anharmonicity, the long free paths of sound waves, any electrons' heat and a film's interfaces are left out.", "known_error": "It usually reads low, and it failed its check on films. For about 55 bulk oxide glasses at room temperature, it gave a median 0.8 of the measured value, and 0.65 to 1.1 for eight in ten. About a quarter of those were measured as diffusivities, which we multiplied by our own heat capacities. For 19 oxide and nitride films the median was 0.8 too, but that range was 0.5 to 1.6, and it predicted the changes between one laboratory's films no better than assuming none. In–Zn and In–Ga–Zn oxides read 0.45 to 0.75, and no oxide of Hf or Zr could be checked. Other temperatures are nearly unchecked, and the cold values can be much lower still, as Si₃N₄'s was at 100 K.", "at_300_k_w_per_m_k": 0.763, "along_x_y_and_z_at_300_k_w_per_m_k": [0.824, 0.706, 0.76], "by_temperature_w_per_m_k": {"100 K": 0.415, "150 K": 0.551, "200 K": 0.648, "250 K": 0.716, "300 K": 0.763, "400 K": 0.822, "500 K": 0.853, "600 K": 0.872}}, "dielectric_response": {"method": "Perturbation theory in r²SCAN+rVV10 by our DFT code, on a shifted 2×2×2 mesh, with the ions' part from the harmonic modes at Γ. One soft mode can dominate that part in a cell.", "known_error": "These weren't themselves checked against measurements. In 356 oxide cells both constants were a median 2% above those of a method in VASP, whose static constant erred by about 25% against measured oxides. That one was 1.6 to 1.8 times too high for five of nine films with much La or Zr, and only 0.4 to 0.6 of the four highest measured constants, those of Nb₂O₅, SrTa₂O₆, LaLuO₃ and a bismuth borate.", "electronic_dielectric_constant": 4.26, "static_dielectric_constant": 12.5, "mean_born_charges_e": {"In": 3.27, "O": -2.07, "Sn": 4.02, "Zn": 2.15}}, "notes_on_the_results": {"remarks": ["2 of the 6 melts showed Bragg peaks at first, and ended amorphous only when cooled again, faster."]}, "run_times": ["r²SCAN+rVV10 relaxation, perturbation theory with a field and Allen–Feldman sums in our DFT code (100 atoms): 734 s on 16 vCPUs (AMD EPYC)."]}